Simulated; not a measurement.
{"film": "amorphous InGaZnO₄ of low density (4.75 g/cm³)", "defect": "one H in an oxygen vacancy", "method": "Plane-wave PAW DFT in VASP 6.6.1, with the potentials In_d, Ga_d_GW, Zn, O and H, at 450 eV, in a periodic amorphous cell of about 72 metal atoms, made self-consistent at the one k-point (¼, ¼, ¼). Each run begins with a rough one in PBEsol, which in a charged cell gives a BRMIX warning, as it starts from neutral atoms. Every run is a single point at a structure that r²SCAN relaxed in our DFT code, in a cell that a learned potential had quenched. A defect's structure is a minimum from a search about one site. It needn't be the lowest there, nor its charge the stable one. The cell has one defect for about 100 O, and a uniform background cancels any charge. Its O are matched to the perfect film's by the least movement, which also names any vacant site, and a distance from the defect is from the nearest of that site and its H. r²SCAN and LAK are meta-GGAs, and HSE06 is a screened hybrid. A shift is a core electron's binding energy, as XPS sees it, less its element's mean in the perfect cell. An initial-state shift has no hole, and is that of the depth of r²SCAN's 1s level, for the metals too. A shift with the hole comes from the cost in total energy of taking an electron from one atom's O 1s, In 3d, Ga 2p or Zn 2p shell and out of the cell, while the valence electrons relax, without spin, and the atoms and the other core electrons are held. That cost less the 1s level's depth is set against its mean over eight O, or two atoms of that metal, drawn at random from the perfect cell, and the difference is added to the initial-state shift. A defect's cell is aligned with the perfect one on the levels of the half of the atoms that lie furthest from the defect. The atoms described are any hydroxyl's O, the nearest metal to any H on metal and, where electrons are trapped, the nearby metal or pair of metals whose spheres gain most s electrons in r²SCAN. Beside an H, those must also match the metals that hold the electrons in our DFT code. If that leaves no O or no metal, the most changed one is added, which is that within 4 Å whose 1s level the defect moves most, up or down. In, Ga and Zn count as bonded to O within 2.65, 2.35 and 2.5 Å, and to H within 2.45, 2.2 and 2.25, and H to O within 1.3.", "film's_making": "The film is modelled by 8 cubic, periodic and stoichiometric cells of 168 atoms, with no surface and no hydrogen of their own. A learned potential cooled each from a melt, at 10 K/ps from 1,900 to 700 K, in a swollen box that it then released, which left it less dense, with wider voids. r²SCAN relaxed the cells to zero pressure, though a cube keeps a shear stress of about 1 GPa, and aged them: it put a vacancy (neutral, and +2) or a proton at each O, or a hydride beside each metal atom, relaxed, undid that and relaxed again, and kept any form that was over 0.04 eV lower with no O–O or metal–metal bond. A wider search can still find lower ones. A sputtered or ALD film isn't made so, and its structure may differ.", "known_errors": "An initial-state shift can have the wrong sign beside a defect: in our first 450 or so defects, r²SCAN's hole added 0.4 to 1.0 eV at a hydroxyl, and took 0.3 to 1.0 eV from a metal with trapped electrons, 0.2 ± 0.1 from a hydride's metal and 0.1 ± 0.2 from an O beside a vacancy. Beside a charged defect that was alone, with no free carriers, the shifts would be roughly 0.2 eV higher for each positive charge and lower for each negative one, which can be 100% of them, and that isn't added. The few drawn atoms leave the zero of the shifts with a hole unsure by about 0.04 eV, or 8% of a shift of 0.5 eV. In five defects' cells, a cutoff of 600 eV or four k-points moved r²SCAN's shifts by at most 0.01 eV, or 2% of their mean size. Between gases, such shifts were within about 5% of those of PySCF with all electrons, though each metal had only two or three gases. No larger cell was tried, and no second code has repeated a film.", "lab_check": "Against hydroxyls' measured O 1s shifts in eight crystalline hydroxides and oxyhydroxides, r²SCAN's were 14% (0.16 eV) off on average, mostly too small, which passes our bar of 25%. LAK's and HSE06's were 12% off. In amorphous InGaZnO₄, ZnGa₂O₄ and ZnAl₂O₄, seven separations of O 1s from a metal's line, less the same in that metal's own oxide, were 92% (0.23 eV) off in r²SCAN, which misses that bar, though the sources themselves scatter by 0.1 to 0.3 eV. The shifts of metal–metal bonds in GaSe and InSe had the right sign and were 33% too small, but are too few for a test. No shift at a vacancy or a hydride was checked.", "series": "XPS shifts: single H atoms in oxygen vacancies in amorphous InGaZnO₄ of low density (4.75 g/cm³)", "cell": {"name": "cell 5, site 150", "atoms_with_no_defect": "In24 Ga24 Zn24 O96", "side_Å": 13.77, "film's_density_g/cm³": 4.75}, "charge": "+1", "hydrogen_is": "H on metal", "metals_about_the_vacant_site_in_the_perfect_film": "In2Ga", "atoms_within_4_Å_of_the_defect_or_described_below,_by_their_numbers_in_this_cell,_xyz_in_Å": "the vacant site: 0.35 0.02 0.05; H 167: 0.00 0.00 0.00; Ga 28: -0.14 0.91 -1.36; In 23: -0.13 -1.71 0.96; In 17: 2.60 -0.41 -0.58; O 133: 1.22 -0.07 -2.29; O 146: 1.99 -1.70 0.95; O 86: -0.75 -0.55 2.58; O 78: -1.89 0.92 -1.83; O 164: -0.76 2.39 1.31; O 135: 0.62 2.56 -1.29; O 132: -1.26 -2.78 -0.42; O 157: 3.19 1.40 -0.12; Ga 34: -1.16 1.23 2.73; Zn 62: 2.47 2.95 -1.22; Ga 27: 3.13 2.34 1.43; O 95: 3.27 -2.00 -1.64; O 80: 0.14 -3.12 2.50", "atoms": [{"line": "O 1s of atom 133", "is": "the most changed O within 4 Å", "neighbours_(and_how_many_O_each_metal_has)": "Ga at 1.92 Å (3 O), Zn at 2.09 Å (4 O), In at 2.22 Å (4 O), In at 2.25 Å (5 O)", "from_the_defect_Å": 2.49, "in_the_perfect_film": "Ga at 1.90 Å (4 O), Zn at 1.97 Å (4 O), In at 2.16 Å (5 O), In at 2.42 Å (5 O)", "moved_from_there_Å": 0.23, "initial-state_shift_in_r²SCAN_eV": 0.86, "of_which_the_change_from_the_perfect_film_eV": 0.74, "shift_with_the_hole_eV": {"r²SCAN": 0.57, "LAK": 0.58, "HSE06": 0.61}}, {"line": "Ga 2p of atom 28", "is": "the nearest metal to an H on metal", "neighbours": "O at 1.81, 1.82 and 1.92 Å; H at 1.65 Å; nearest metal In at 3.14 Å", "from_the_defect_Å": 1.65, "in_the_perfect_film": "O at 1.81, 1.82, 1.83 and 1.90 Å; nearest metal In at 3.00 Å", "moved_from_there_Å": 0.1, "initial-state_shift_in_r²SCAN_eV": 0.68, "of_which_the_change_from_the_perfect_film_eV": 0.86, "shift_with_the_hole_eV": {"r²SCAN": 0.44, "LAK": 0.44, "HSE06": 0.47}}], "other_atoms_within_4_Å": {"columns": "the atom (and its neighbours), its distance from the defect in Å, its initial-state shift in r²SCAN, and the change in that from the perfect film, in eV", "rows": ["In 23 (4 O and 1 H, was 5 O) 1.97 0.42 0.70", "In 17 (4 O, was 5 O) 2.37 0.69 0.82", "O 146 (In2Zn2) 2.55 0.34 0.64", "O 86 (In2Ga) 2.74 0.15 0.32", "O 78 (Ga2Zn) 2.79 0.37 0.15", "O 164 (Ga2Zn) 2.83 0.03 0.17", "O 135 (GaZn2) 2.88 0.15 0.32", "O 132 (In2Zn) 3.08 0.59 0.26", "O 157 (InGaZn) 3.17 0.61 0.37", "Ga 34 (4 O) 3.21 -0.04 0.08", "Zn 62 (4 O) 3.83 0.62 0.21", "Ga 27 (4 O) 3.88 0.15 0.12", "O 95 (In2Zn) 3.94 0.33 0.44", "O 80 (In3Zn) 4.00 0.24 0.24"]}, "initial-state_shifts_in_r²SCAN_of_the_cell's_95_O": {"mean_change_from_the_perfect_film_of_the_10_within_4_Å_eV": 0.36, "greatest_eV": {"here": 0.96, "at_the_same_sites_in_the_perfect_film": 0.91}, "number_over_+0.8_eV": {"here": 6, "at_the_same_sites_in_the_perfect_film": 2}}, "rough_addition_to_the_shifts_beside_the_defect_if_it_were_alone,_with_no_background_or_free_carriers,_as_a_point_charge_in_the_film's_calculated_static_permittivity_eV": 0.3, "mean_seconds_for_one_hole_on_16_vCPUs,_with_the_last_two_starting_from_r²SCAN's_orbitals": {"the start in PBEsol": 277, "r²SCAN": 486, "LAK": 467, "HSE06": 2591}, "run_times": ["r²SCAN ground state, with core levels and field gradients, in VASP, 2 runs (168 atoms): 758 to 830 s each on 16 vCPUs (AMD EPYC, Intel Xeon).", "single points with a core hole in r²SCAN, then LAK, then HSE06, in VASP, 2 runs (168 atoms): 3,317 to 4,327 s each on 16 vCPUs (AMD EPYC).", "LAK ground state, with core levels and field gradients, in VASP (168 atoms): 890 s on 16 vCPUs (AMD EPYC).", "HSE06 ground state, with core levels and field gradients, in VASP (168 atoms): 3,838 s on 16 vCPUs (AMD EPYC)."]}